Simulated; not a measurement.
{"formula": "K2LiCuF6", "space_group": "Fm-3m", "property": "effective masses", "method": {"name": "r²SCAN without spin–orbit coupling or phonons, as the bare bands' conductivity masses, averaged over each edge's carriers at 300 K", "program": "The DFT code and BoltzTraP2 26.3.1"}, "notes": ["The distance to the next band is the least at one k-point, among the states within 0.1 eV of the edge.", "The masses are averaged over magnetic domains.", "The moments are held in their order, which a real crystal may have lost at 300 K. Another order, even of nearly the same energy, can halve or double a heavy mass.", "The remaining notes are on the crystal's structure and ground state.", "r²SCAN can choose the wrong magnetic order, or give one to a crystal that really has none."], "caution": "Some of these results are doubtful; see the notes after them.", "values": {"electron_mass_mₑ": 7.9, "electron_density_of_states_mass_mₑ": 7.8, "effective_density_of_conduction_states_at_300_K_per_cm3": 5.5e+20, "distance_to_the_next_conduction_band_of_its_spin_eV": 0.04, "hole_mass_mₑ": 3.7, "hole_density_of_states_mass_mₑ": 5.3, "effective_density_of_valence_states_at_300_K_per_cm3": 3.1e+20, "distance_to_the_next_valence_band_of_its_spin_eV": 0.15}, "structure": {"cell": {"a": 7.899}, "sites": [["K", "8c", 0.25, 0.25, 0.25], ["Li", "4a", 0, 0, 0], ["Cu", "4b", 0.5, 0.5, 0.5], ["F", "24e", 0.2599, 0, 0]], "relaxed_in": "r²SCAN", "starting_structure": "a calculated one from the Materials Project"}, "ground_state": {"method": "r²SCAN", "program": "dft", "energy_above_hull_meV_per_atom": 0, "magnetic_order": "antiferromagnetic"}, "notes_on_the_results": {"notes": ["The gap of these bands, 1.96 eV, is well under HSE06's, 3.96, but HSE06 can overstate the gaps of such compounds, so either may be the nearer.", "The magnetic cell is twice as large as the crystal's primitive cell. That folds the bands, so the next band can be the same one, brought from another wavevector.", "The remaining notes are on the crystal's structure and ground state.", "Without a U, the gap in r²SCAN of a compound with moments on an open d shell can be several times too narrow."], "on_the_method": {"known_error": "We have no test on magnets or on bands as narrow as its electrons' and holes', whose masses depend strongly on the functional, and whose real carriers often hop as small polarons."}}, "run_times": {"this_property": ["r²SCAN single point with band energies, 6 runs (20 atoms, 216 k-points, spin-polarised): from 11 s (bands at 1 k-point) to 48 s (bands at 183 k-points) on 16 vCPUs, summing to 3.1 min.", "BoltzTraP2, band interpolation and Boltzmann transport (20 atoms, 10 bands, 179 irreducible k-points): 5 s on 4 vCPUs (AMD EPYC).", "Together these used 50 vCPU-minutes."]}}